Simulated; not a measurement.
{"material": "amorphous Ta₆₄Hf₃₆ oxide", "nominal_atomic_percent": {"Hf": 10.84, "O": 69.88, "Ta": 19.28}, "how_its_cells_were_made": "The learned potential PET-MAD-S 1.6 cooled 6 melts of about 102 atoms (starting temperature 4400 to 4500 K) at 96 to 99 K/ps, with its pressure corrected to DFT's, to 45% of their starting temperature, and then to 300 K in a few ps. VASP, in r²SCAN+rVV10 without spin, then relaxed each glass's atoms and volume at 0 K. Springs kept the hot anions from pairing. So fast a quench leaves more disorder than a real glass has, and the composition may really crystallise or unmix.", "cell": "Number 5 of 6. One cell's values scatter about the glass's.", "atoms_in_the_cell": {"Hf": 11, "O": 72, "Ta": 20}, "structure": {"method": "A learned potential's quench, last relaxed in r²SCAN+rVV10 by our DFT code.", "cubic_cell_side_angstrom": 11.252, "positions_angstrom": {"Hf": [[2.55, 3.25, 10.76], [9.72, 1.7, 3.85], [11.22, 6.85, 3.68], [2.14, 8.09, 8.37], [0.57, 4.22, 1.62], [4.08, 9.9, 6.38], [7.32, 1.67, 0.92], [2.7, 4.6, 7.7], [10.83, 1.08, 0.64], [10.26, 8.51, 0.35], [5.2, 8.25, 9.64]], "O": [[5.78, 10.56, 2.97], [1.18, 6.3, 2.04], [5.92, 8.02, 2.81], [9.93, 2.55, 7.74], [2.89, 3.36, 1.64], [1.38, 6.09, 8.48], [4.16, 9.99, 10.58], [2.81, 2.65, 4.25], [2.74, 8.62, 1.33], [11.13, 2.31, 5.18], [2.8, 4.76, 5.66], [7.02, 6.01, 1.33], [10.78, 2.49, 2.35], [8.85, 3.55, 4.31], [8.12, 1.26, 5.57], [9.17, 6.98, 11.19], [0.06, 1.09, 9.71], [9.62, 9.95, 7.09], [0.86, 7.95, 11.04], [10.17, 6.12, 5.61], [10.66, 11.01, 4.77], [6.36, 10.95, 0.54], [6.15, 8.34, 0.16], [4.02, 4.04, 9.41], [1.82, 5.06, 11.2], [4.57, 1.02, 7.59], [0.84, 2.63, 0.28], [4.15, 6.24, 1.23], [10.68, 8.61, 4.81], [5.43, 4.09, 2.63], [1.97, 9.31, 6.59], [6.07, 6.69, 8.73], [7.74, 1.31, 2.93], [6.82, 5.79, 4.11], [4.1, 6.0, 3.83], [10.81, 8.44, 2.37], [9.39, 6.16, 3.24], [0.56, 0.27, 7.16], [8.1, 10.09, 4.21], [5.03, 1.58, 1.6], [4.03, 8.97, 8.12], [2.81, 0.26, 0.78], [6.85, 2.82, 8.03], [5.2, 1.8, 4.46], [7.75, 4.89, 9.86], [0.55, 4.64, 3.73], [0.61, 4.46, 6.74], [0.33, 10.44, 0.52], [6.6, 9.5, 8.88], [8.55, 9.25, 1.72], [0.1, 8.07, 7.51], [3.15, 0.19, 5.5], [7.75, 3.53, 0.98], [7.78, 5.24, 6.6], [1.76, 9.75, 9.42], [8.14, 0.35, 8.4], [8.46, 7.75, 8.04], [1.53, 7.05, 4.98], [4.48, 3.42, 7.06], [4.23, 8.35, 5.24], [1.52, 3.29, 8.98], [9.78, 5.59, 8.52], [5.88, 10.72, 5.84], [10.11, 0.09, 2.44], [9.0, 1.18, 0.1], [2.11, 2.44, 6.73], [3.46, 6.53, 7.26], [9.38, 9.59, 10.14], [3.27, 7.41, 10.1], [3.61, 1.6, 9.96], [5.99, 1.77, 10.39], [10.19, 4.71, 0.79]], "Ta": [[1.23, 3.57, 5.11], [7.77, 6.01, 8.29], [6.67, 0.19, 4.31], [11.02, 6.17, 7.36], [4.57, 0.44, 11.23], [0.42, 1.87, 8.15], [3.82, 1.84, 5.93], [2.08, 9.82, 0.01], [0.06, 9.86, 6.31], [5.05, 2.49, 8.75], [8.51, 5.29, 4.7], [4.25, 2.78, 2.81], [3.29, 6.71, 5.33], [8.4, 5.22, 0.34], [2.48, 6.81, 0.6], [9.8, 9.77, 3.45], [8.25, 1.8, 7.36], [5.61, 6.17, 2.6], [8.43, 9.61, 8.59], [6.67, 9.32, 1.63]]}}, "density": {"method": "The volume that VASP's r²SCAN+rVV10 gave after the learned potential's quench.", "known_error": "It was 4% from the measured density (root mean square) in 45 oxide glasses and dense films.", "g_per_cm3": 7.85}, "thermal_conductivity": {"method": "Calculated by the harmonic theory of Allen and Feldman, in r²SCAN+rVV10 without spin, by our plane-wave PAW DFT code. That relaxed the cell's atoms again at its volume, to 0.003 eV/Å, and found its force constants by perturbation theory, at 500 eV and Γ. They were interpolated to 4×4×4 wavevectors, with the long-ranged forces of the Born charges. A mode's diffusivity sums its couplings to the others by the heat flux, and we gave that sum's delta function a Gaussian's standard deviation of 1.1 meV, which is four spacings of the lower half of the modes. The modes have Bose–Einstein statistics, and the structure is frozen at every temperature. Anharmonicity, the long free paths of sound waves, any electrons' heat and a film's interfaces are left out.", "known_error": "It usually reads low, and it failed its check on films. For about 55 bulk oxide glasses at room temperature, it gave a median 0.8 of the measured value, and 0.65 to 1.1 for eight in ten. About a quarter of those were measured as diffusivities, which we multiplied by our own heat capacities. For 19 oxide and nitride films the median was 0.8 too, but that range was 0.5 to 1.6, and it predicted the changes between one laboratory's films no better than assuming none. In–Zn and In–Ga–Zn oxides read 0.45 to 0.75, and no oxide of Hf or Zr could be checked. Other temperatures are nearly unchecked, and the cold values can be much lower still, as Si₃N₄'s was at 100 K.", "at_300_k_w_per_m_k": 0.676, "along_x_y_and_z_at_300_k_w_per_m_k": [0.659, 0.679, 0.689], "by_temperature_w_per_m_k": {"100 K": 0.36, "150 K": 0.478, "200 K": 0.564, "250 K": 0.628, "300 K": 0.676, "400 K": 0.739, "500 K": 0.775, "600 K": 0.798}}, "dielectric_response": {"method": "Perturbation theory in r²SCAN+rVV10 by our DFT code, on a shifted 2×2×2 mesh, with the ions' part from the harmonic modes at Γ. One soft mode can dominate that part in a cell.", "known_error": "These weren't themselves checked against measurements. In 356 oxide cells both constants were a median 2% above those of a method in VASP, whose static constant erred by about 25% against measured oxides. That one was 1.6 to 1.8 times too high for five of nine films with much La or Zr, and only 0.4 to 0.6 of the four highest measured constants, those of Nb₂O₅, SrTa₂O₆, LaLuO₃ and a bismuth borate.", "electronic_dielectric_constant": 4.15, "static_dielectric_constant": 16.6, "mean_born_charges_e": {"Hf": 5.31, "O": -2.45, "Ta": 5.9}}, "run_times": ["r²SCAN+rVV10 relaxation, perturbation theory with a field and Allen–Feldman sums in our DFT code (103 atoms): 754 s on 16 vCPUs (AMD EPYC)."]}